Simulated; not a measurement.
{"formula": "YScInAl", "space_group": "P4mm", "property": "Bader charges", "method": {"name": "r²SCAN, with Bader's analysis of the density", "program": "our DFT code", "known_error": "In our tests on over 100 crystals, our DFT code's and VASP's mean charges of an element differed by 0.01 e in the median, and by about 0.3 e at most, in perchlorates, where our DFT code's match a calculation with all the electrons."}, "notes": ["A Bader charge is not an oxidation state: in a salt it's usually smaller, and in an alloy it also counts how the atoms share the space.", "Our own script averages the atoms' charges, and gives any maximum of the density on a bond between two like atoms of a non-metal or metalloid to those atoms.", "Electrons between the atoms, as in an electride, count as an atom's unless the density has a maximum there."], "values": {"mean_charges_e": {"Y": 1.33, "Sc": 1.32, "In": -1.3, "Al": -1.35}, "mean_basin_volumes_Å3": {"Y": 18.1, "Sc": 13.2, "In": 31.4, "Al": 28.6}}, "structure": {"cell": {"a": 3.56, "c": 7.205}, "sites": [["Y", "1a", 0, 0, 0], ["Sc", "1a", 0, 0, 0.4785], ["In", "1b", 0.5, 0.5, 0.7169], ["Al", "1b", 0.5, 0.5, 0.2601]], "relaxed_in": "r²SCAN", "starting_structure": "a calculated one from the Alexandria database"}, "ground_state": {"method": "r²SCAN", "program": "our DFT code", "energy_above_hull_meV_per_atom": 70, "magnetic_order": "none"}, "run_times": {"this_property": ["Our DFT code, r²SCAN single point with Bader charges (4 atoms, 2,366 k-points): 21 s on 4 vCPUs (AMD EPYC)."]}}